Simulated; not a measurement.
{"formula": "Rh5Ga2Al", "space_group": "Pbam", "property": "orbital make-up of the electronic states", "method": {"name": "r²SCAN, with Löwdin's projections of the states", "program": "our DFT code", "known_error": "In our tests on 61 crystals, our DFT code and VASP agreed within 0.05 eV on a centre and 1 point on a share nine times in ten, but another choice of orbitals often changes a share by 10 to 60% of itself, and typically moves a centre by 0.1 eV, or by 0.3 for an early metal's d and 0.7 for a metal's p."}, "notes": ["Our DFT code projects the states on free atoms' orbitals, made orthogonal by Löwdin's method, and our own script averages over energy, so counts and shares are approximate.", "A shell's centre is the mean energy of the middle 80% of its filled states, over all its element's atoms, and its marks are the means around their 10% and 90% points. Its count includes its share of the bonds, so a formally empty shell has one too.", "Energies are from the Fermi level, and states are counted down to −12 eV, or −17 for Ga 4s, Ga 4p and Al 3p. A shell may have gaps between its marks, so its centre is a mean and needn't be a level. Weight in a distant band can pull a mark far out, and the centre too.", "Densities of states are of both spins, and are converged to about 5%, except beside narrow peaks and in dips. Those at the Fermi level are averaged over about 0.1 eV, so beside a steep edge they take in its tail.", "The rest of the states lies in shells that aren't named, such as most elements' outer s, or in no orbital, as between the atoms. Most metals' empty p shells aren't projected on, so their neighbours' counts and shares take in part of that weight."], "values": {"filled_shells": {"Rh 4d": {"electrons_per_atom": 8.3, "centre_eV": -2.59, "lower_mark_eV": -4.9, "upper_mark_eV": -0.7}, "Ga 4s": {"electrons_per_atom": 1.1, "centre_eV": -7.42, "lower_mark_eV": -9.1, "upper_mark_eV": -2.9}, "Ga 4p": {"electrons_per_atom": 2.1, "centre_eV": -4.0, "lower_mark_eV": -6.9, "upper_mark_eV": -1.4}, "Al 3p": {"electrons_per_atom": 2.0, "centre_eV": -3.92, "lower_mark_eV": -7.6, "upper_mark_eV": -0.8}}, "states_at_the_fermi_level_per_eV_per_atom": 0.57, "mean_states_per_eV_per_atom_in_ranges_from_the_fermi_level": {"−1.5 to 0 eV": 1.12, "−0.3 to 0 eV": 0.58, "0 to 0.3 eV": 0.55, "0 to 1.5 eV": 0.39}, "shares_at_the_fermi_level_percent": {"Rh 4d": 84, "Al 3p": 4, "Ga 4p": 4, "Ga 4s": 2, "the rest": 6}, "states_at_the_fermi_level_per_eV_per_atom_of_its_element": {"Rh 4d": 0.77, "Ga 4s": 0.052, "Ga 4p": 0.086, "Al 3p": 0.18}}, "structure": {"cell": {"a": 5.222, "b": 10.087, "c": 4.138}, "sites": [["Rh", "2a", 0, 0, 0], ["Rh", "4g", 0.143, 0.2698, 0], ["Rh", "4h", 0.1658, 0.6135, 0.5], ["Ga", "4h", 0.1511, 0.8684, 0.5], ["Al", "2c", 0, 0.5, 0]], "relaxed_in": "r²SCAN", "starting_structure": "a calculated one from the Alexandria database"}, "ground_state": {"method": "r²SCAN", "program": "our DFT code", "energy_above_hull_meV_per_atom": 16, "magnetic_order": "none"}, "notes_on_the_results": {"notes": ["Within 1.5 eV of the Fermi level the density of states, per eV and atom and averaged over about 0.1 eV, is highest (1.59) at −1.30 eV. Within 1.5 eV of the Fermi level it is lowest (0.23) at +1.25 eV."]}, "run_times": {"this_property": ["Our DFT code, r²SCAN single point with density of states (16 atoms, 252 k-points, 1,456-point k-mesh for the density of states): 52 s on 16 vCPUs (AMD EPYC)."]}}